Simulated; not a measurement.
{"formula": "ZnGa2Se2S2", "space_group": "C2", "property": "effective masses", "method": {"name": "r²SCAN without spin–orbit coupling or phonons, as the bare bands' conductivity masses, averaged over each edge's carriers at 300 K", "program": "The DFT code and BoltzTraP2 26.3.1", "known_error": "In our tests against HSE06 with spin–orbit coupling, r²SCAN's mean masses were 8% off for the electrons of 12 semiconductors and 13% off for the holes of nine, which were mostly too light."}, "notes": ["A carrier's mass is the harmonic mean over directions.", "The distance to the next band is the least at one k-point, among the states within 0.1 eV of the edge.", "The remaining notes are on the crystal's structure and ground state.", "The gap in r²SCAN is typically 20 to 30% too narrow, by our tests."], "structure": {"cell": {"a": 7.623, "b": 10.638, "c": 5.431, "beta": 134.11}, "sites": [["Zn", "2a", 0, 0, 0], ["Ga", "2a", 0, 0.4975, 0], ["Ga", "2b", 0, 0.7401, 0.5], ["Se", "4c", 0.2324, 0.3619, 0.4951], ["S", "4c", 0.2434, 0.6241, -0.0026]], "relaxed_in": "r²SCAN", "starting_structure": "a calculated one from the Open Quantum Materials Database"}, "values": {"electron_mass_mₑ": 0.22, "electron_masses_by_direction_mₑ": {"at 4° from [10−1]": 0.2, "at 22° from [101]": 0.21, "along b": 0.25}, "electron_density_of_states_mass_mₑ": 0.21, "effective_density_of_conduction_states_at_300_K_per_cm3": 2.5e+18, "conduction_bottom_at": "Γ", "distance_to_the_next_conduction_band_eV": 0.91, "hole_mass_mₑ": 0.67, "hole_masses_by_direction_mₑ": {"along a": 0.29, "along b": 1.1, "normal to the ab plane": 8.6}, "hole_density_of_states_mass_mₑ": 1.3, "effective_density_of_valence_states_at_300_K_per_cm3": 3.8e+19, "valence_top_at": "Γ", "distance_to_the_next_valence_band_eV": 0.08}, "ground_state": {"method": "r²SCAN", "program": "dft", "energy_above_hull_meV_per_atom": 6, "magnetic_order": "none"}, "run_times": {"this_property": ["r²SCAN single point with band energies (7 atoms, 75 k-points, bands at 103 k-points): 25 s on 4 vCPUs (AMD EPYC).", "r²SCAN single point with band energies, 4 runs (7 atoms, 75 k-points): from 11 s to 19 s (both of those: bands at 320 k-points) on 16 vCPUs (AMD EPYC), summing to 63 s.", "BoltzTraP2, band interpolation and Boltzmann transport (7 atoms, 4 bands, 630 irreducible k-points): 8 s on 4 vCPUs (Intel Xeon).", "Together these used 19 vCPU-minutes."]}}